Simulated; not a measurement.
{"reaction": "Ti(SiMe3)(OMe)3 → Ti(OMe)3 + SiMe3", "what": "Loss of SiMe3 from trimethoxo(trimethylsilyl)titanium as a radical, in the gas", "ligands": {"SiMe3": "trimethylsilyl", "OMe": "methoxo"}, "about": "Each species is calculated as one uncharged molecule in vacuum, in its lowest form found, whatever its form in a real solid, liquid or vapour. Molecules are chosen to fill series, and some have never been made.", "series": ["Loss of SiMe3 from M(SiMe3)(OMe)3 as a radical, in the gas", "Loss of X from Ti(OMe)3X as a radical, in the gas", "Loss of SiMe3 from Ti(SiMe3)Z3 as a radical, in the gas"], "method": {"program": "The DFT code, in Gaussian basis sets, with all electrons and scalar relativity (X2C).", "structures": "Shapes, conformers and spins were searched with the learned potential OrbMol-v2. The lowest few of each spin were then relaxed in PBE0-D3(BJ), which also gave the harmonic vibrations. That used x2c-TZVPPall on C and H, and the energies' basis on other atoms.", "energies": "Single points on those structures, each with a search for lower electronic states, in x2c-TZVPPall (quadruple zeta from K on) with added diffuse functions, and with no counterpoise correction. Open shells are unrestricted, and so is a singlet where that lowers it. Each species has the spin that is lowest in ωB97M-V, which is the main method. ωB97M(2) is a double hybrid. Its second-order term can fail badly for a partly filled d shell, above all in the first row.", "CCSD(T)": "On restricted Hartree–Fock orbitals, in x2c-TZVPPall, plus MP2's change on going to x2c-QZVPPall with added diffuse functions. Hf to Hg instead have cc-pwCVTZ-PP and cc-pwCVQZ-PP, with core potentials. The valence is correlated, with any shells just under it, and the rest is frozen. It isn't extrapolated to a complete basis.", "thermal_terms": "An ideal gas at 1 bar, of rigid rotors with PBE0-D3(BJ)'s unscaled harmonic vibrations. The entropy of modes under about 100 cm⁻¹ is damped by Grimme's formula. Only one conformer counts, so entropies and free energies of floppy molecules are rough. All the methods share these terms, and the spin–orbit shift.", "charges_and_bond_orders": "Intrinsic charges and spin populations come from the DFT code's own form of intrinsic atomic orbitals, and bond orders are Wiberg–Mayer indices in similar orbitals.", "spin_orbit_coupling": "Only degenerate radicals' first-order lowering is counted, from their PBE0 orbitals, or for a free atom from the DFT code's built-in PBE atom."}, "check_against_measurements": "This reaction counts as unchecked, as the check had too few cases like it. On 30 measured transition metals' bond enthalpies (nearly all to F, Cl or methyl, and none of them to Zr or Hf), ωB97M-V is off by a mean of 18 kJ/mol (4.8%), and passes the marks that were set beforehand.", "check_of_the_search": "Of 139 random reactions that were searched again, with 2.5 times the effort and other random starts, 0 of 263 species and 2 of 32 saddles came out over 4 kJ/mol lower. The largest fall in a barrier was 41 kJ/mol (13%). The reaction enthalpies moved by a mean of 0.1 kJ/mol (0.04%). That leaves out 1 whose repeat hadn't ended.", "products_less_reactants": {"enthalpy_at_298_K_kJ_per_mol": {"ωB97M-V": 192.2, "PBE0-D3(BJ)": 189.2, "r²SCAN-D4": 195.7, "ωB97M(2)": 202.7, "CCSD(T)": 207.7}, "agreement": "The 5 values agree on its sign. They span 19 kJ/mol, or 10% of ωB97M-V's.", "its_parts_kJ_per_mol": {"ωB97M-V electronic energy": 198.6, "spin–orbit shift": 0.0, "PBE0-D3(BJ) zero-point energy": -5.8, "heating to 298 K": -0.6}, "PBE0-D3(BJ)_entropy_at_298_K_J_per_mol_K": 188, "ωB97M-V_Gibbs_energy_at_1_bar_kJ_per_mol": {"298 K": 136, "500 K": 96, "700 K": 55}, "D3(BJ)_dispersion's_part_of_PBE0's_value_kJ_per_mol": 20.3}, "the_broken_bond_in_PBE0-D3(BJ)": {"ligand": "SiMe3", "distances_Å": {"Ti–Si": 2.571}, "bond_order": 0.83, "relaxed_force_constant_N_per_m": 112, "ligand's_intrinsic_charge_e": -0.18, "ligand's_Bader_charge_e": -0.22, "electronic_energy_to_part_the_unrelaxed_fragments_kJ_per_mol": 211, "their_relaxation_afterwards_kJ_per_mol": {"the rest": -13, "the ligand": -2}}, "ceilings_on_the_rate": {"method": "A rough ceiling, as no path was searched: the equilibrium constant, times the rate at which the two products would rejoin if every collision of hard spheres 5 Å across did so, and at most kT/h. A barrier to rejoining, a change of spin or the need to line up makes the real rate lower, perhaps by powers of ten. It's the forward rate alone, in the high-pressure limit, so a small molecule at a reactor's pressure can be far slower, and a surface far faster. The rates aren't checked against measurements, and an error of 10 kJ/mol changes one 8-fold at 300 °C. The methods share their entropies, whose error can be tenfold too, and isn't in the spread.", "200 °C": {"log10_of_the_rate_per_s": {"ωB97M-V": -1.4, "PBE0-D3(BJ)": -1.1, "r²SCAN-D4": -1.8, "ωB97M(2)": -2.6, "CCSD(T)": -3.1}, "spread_across_methods_in_powers_of_ten": 2.0, "in_ωB97M-V": {"set_by": "the products' parting", "ΔH_kJ_per_mol": 190, "log10_of_the_prefactor_of_exp(−ΔH/RT)_per_s": 19.5}}, "300 °C": {"log10_of_the_rate_per_s": {"ωB97M-V": 2.3, "PBE0-D3(BJ)": 2.6, "r²SCAN-D4": 2.0, "ωB97M(2)": 1.4, "CCSD(T)": 0.9}, "spread_across_methods_in_powers_of_ten": 1.7, "in_ωB97M-V": {"set_by": "the products' parting", "ΔH_kJ_per_mol": 188, "log10_of_the_prefactor_of_exp(−ΔH/RT)_per_s": 19.5}}, "400 °C": {"log10_of_the_rate_per_s": {"ωB97M-V": 5.0, "PBE0-D3(BJ)": 5.2, "r²SCAN-D4": 4.7, "ωB97M(2)": 4.1, "CCSD(T)": 3.8}, "spread_across_methods_in_powers_of_ten": 1.4, "in_ωB97M-V": {"set_by": "the products' parting", "ΔH_kJ_per_mol": 187, "log10_of_the_prefactor_of_exp(−ΔH/RT)_per_s": 19.4}}}, "species": [{"species": "Ti(SiMe3)(OMe)3", "name": "trimethoxo(trimethylsilyl)titanium", "formula": "C6H18O3SiTi", "spin": "singlet", "starts_relaxed": {"by the learned potential": 32, "by DFT, until clearly higher": 3}, "in_PBE0-D3(BJ)": {"bonds_to_the_centre": [{"ligand": "SiMe3", "count": 1, "distances_Å": {"Ti–Si": 2.571}, "bond_order": 0.83, "relaxed_force_constant_N_per_m": 112, "ligand's_intrinsic_charge_e": -0.18}, {"ligand": "OMe", "count": 3, "distances_Å": {"Ti–O": 1.777}, "bond_order": 1.0, "relaxed_force_constant_N_per_m": 379, "ligand's_intrinsic_charge_e": -0.36}], "angles_degrees": {"O–Ti–O": [117], "O–Ti–Si": [100]}, "centre's_charge_e": {"intrinsic": 1.25, "Bader": 1.99}, "dipole_moment_D": 1.67, "highest_filled_level_eV": -5.89, "orbital_gap_eV": 5.23, "zero_point_energy_kJ_per_mol": 619.2, "entropy_at_298_K_J_per_mol_K": 617, "strongest_harmonic_infrared_bands_[cm⁻¹,km/mol]": [[641, 204], [852, 326], [1215, 1333], [3011, 306], [3083, 178]], "atoms_Å": "Ti 0.000 0.000 0.000; C 2.627 1.056 -2.369; Si 0.857 1.513 -1.894; C -0.225 1.343 -3.433; C 0.842 3.326 -1.365; H 3.301 1.157 -1.516; H 2.995 1.706 -3.169; H 2.685 0.024 -2.720; H -0.236 0.312 -3.794; H -1.256 1.633 -3.221; H 0.146 1.980 -4.242; H -0.166 3.649 -1.097; H 1.485 3.487 -0.498; H 1.199 3.971 -2.174; C 1.640 1.153 2.390; O 1.119 0.480 1.294; H 2.490 1.770 2.083; H 0.888 1.803 2.848; H 1.990 0.440 3.143; C -3.040 0.695 -0.102; O -1.674 0.586 0.115; H -3.261 1.617 -0.649; H -3.417 -0.151 -0.685; H -3.574 0.727 0.852; C 0.863 -2.785 -1.113; O 0.257 -1.590 -0.751; H 1.110 -2.773 -2.179; H 1.784 -2.949 -0.546; H 0.186 -3.625 -0.928"}}, {"species": "Ti(OMe)3", "name": "trimethoxotitanium", "formula": "C3H9O3Ti", "spin": "doublet", "⟨S²⟩_in_ωB97M-V": 0.752, "starts_relaxed": {"by the learned potential": 32, "by DFT, until clearly higher": 1}, "in_PBE0-D3(BJ)": {"bonds_to_the_centre": [{"ligand": "OMe", "count": 3, "distances_Å": {"Ti–O": 1.791}, "bond_order": 0.95, "relaxed_force_constant_N_per_m": 405, "ligand's_intrinsic_charge_e": -0.42}], "angles_degrees": {"O–Ti–O": [120]}, "centre's_charge_e": {"intrinsic": 1.25, "Bader": 1.92}, "centre's_intrinsic_spin_population": 1.07, "dipole_moment_D": 0.03, "highest_filled_level_eV": -5.28, "orbital_gap_eV": 4.35, "zero_point_energy_kJ_per_mol": 325.9, "entropy_at_298_K_J_per_mol_K": 468, "strongest_harmonic_infrared_bands_[cm⁻¹,km/mol]": [[206, 29], [620, 308], [1226, 1595], [3004, 346], [3072, 224]], "atoms_Å": "Ti 0.000 0.000 0.000; C -2.949 -1.004 0.613; O -1.660 -0.564 0.366; H -2.949 -1.786 1.380; H -3.402 -1.415 -0.295; H -3.578 -0.181 0.968; C 1.342 -0.716 -2.787; O 0.753 -0.405 -1.573; H 0.824 -1.552 -3.268; H 2.392 -0.996 -2.649; H 1.306 0.144 -3.464; C 1.593 1.722 2.140; O 0.903 0.973 1.202; H 1.479 2.792 1.937; H 2.661 1.483 2.119; H 1.217 1.525 3.150"}}, {"species": "SiMe3", "name": "trimethylsilyl radical", "formula": "C3H9Si", "smiles": "C[Si](C)C", "spin": "doublet", "⟨S²⟩_in_ωB97M-V": 0.751}], "run_times": ["search over shapes, conformers and spins, with the learned potential OrbMol-v2, 3 runs (13 to 29 atoms): 19 to 232 s each on 4 vCPUs (AMD EPYC).", "PBE0-D3(BJ) relaxations and vibrations, in the DFT code (29 atoms): 690 s on 16 vCPUs (AMD EPYC).", "single points in four functionals, with PBE0's charges and bond orders, in the DFT code (29 atoms): 379 s on 16 vCPUs (AMD EPYC).", "PBE0-D3(BJ) relaxations and vibrations, in the DFT code (16 atoms): 177 s on 8 vCPUs (AMD EPYC).", "single points in four functionals, with PBE0's charges and bond orders, in the DFT code (16 atoms): 165 s on 8 vCPUs (AMD EPYC).", "PBE0-D3(BJ) relaxations and vibrations, in the DFT code (13 atoms): 36 s on 4 vCPUs (AMD EPYC).", "single points in four functionals, with PBE0's charges and bond orders, in the DFT code (13 atoms): 38 s on 4 vCPUs (AMD EPYC).", "CCSD(T) in a triple-zeta basis, and MP2 in a quadruple-zeta one, in the DFT code (29 atoms): 57 s on one H200.", "CCSD(T) in a triple-zeta basis, and MP2 in a quadruple-zeta one, in the DFT code, in which at least one calculation stopped for want of memory (16 atoms): 215 s on 16 vCPUs (AMD EPYC).", "CCSD(T) in a triple-zeta basis, and MP2 in a quadruple-zeta one, in the DFT code (16 atoms): 926 s on 32 vCPUs (AMD EPYC).", "CCSD(T) in a triple-zeta basis, and MP2 in a quadruple-zeta one, in the DFT code (13 atoms): 49 s on 16 vCPUs (AMD EPYC).", "PBE0-D3(BJ) single points of the two unrelaxed fragments, in the DFT code (16 atoms): 17 s on 8 vCPUs (AMD EPYC)."]}